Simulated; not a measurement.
{"formula": "CaTiS3", "space_group": "Pnma", "property": "Seebeck coefficient against doping and temperature", "of": {"carriers": "holes"}, "method": {"name": "Boltzmann equation at a constant relaxation time, on r²SCAN's bands with spin–orbit coupling", "program": "The DFT code and BoltzTraP2 26.3.1", "known_error": "In our tests on 18 doped crystals with gaps under 1 eV in r²SCAN, it missed 76 measured coefficients by 24 μV/K in the median, and nine in ten by under 100. Our checks add no k-points between the lines that a note describes, so a value can occasionally be off by several times what they show, above all where many bands cross near an edge, as in a supercell."}, "notes": ["Each mass is that of one parabolic band with as many holes and the same conductivity or Seebeck coefficient. Those are of the holes alone, and count the undoped crystal's own among them.", "The values without an axis are for grains of all orientations side by side.", "While one sign of carrier conducts, the coefficient depends on how the relaxation time changes with energy, and not on its length. The second set of values has scattering in proportion to the density of states, which in doped crystals missed measurements by more, nearly always falling short, and sometimes had the wrong sign.", "Doping only moves the Fermi level in the static crystal's bands, which is crude at 10²¹ per cm³. Phonon drag and polarons are left out, and whether the crystal can be so doped or so heated isn't calculated."], "caution": "Some of these results are doubtful; see the notes after them.", "structure": {"cell": {"a": 6.78, "b": 9.247, "c": 6.36}, "sites": [["Ca", "4c", 0.0926, 0.25, 0.4681], ["Ti", "4a", 0, 0, 0], ["S", "4c", 0.4818, 0.25, 0.6086], ["S", "8d", 0.192, 0.5535, 0.6859]], "relaxed_in": "r²SCAN", "starting_structure": "a calculated one from the Alexandria database"}, "values": {"net_doping_per_cm3": [1e+18, 1e+19, 1e+20, 1e+21], "seebeck_coefficient_microvolt_per_K": {"300 K": [374, 200, 92, 48], "600 K": [367, 331, 178, 93], "900 K": [-34, 222, 251, 130]}, "seebeck_coefficient_with_scattering_by_density_of_states_microvolt_per_K": {"300 K": [284, 108, 18, -10], "600 K": [374, 212, 63, -8], "900 K": [212, 241, 117, 7]}, "seebeck_coefficient_by_axis_microvolt_per_K": {"a": {"300 K": [383, 209, 97, 56], "600 K": [339, 344, 190, 104], "900 K": [-95, 192, 266, 142]}, "b": {"300 K": [367, 191, 85, 42], "600 K": [362, 317, 164, 83], "900 K": [-26, 216, 235, 123]}, "c": {"300 K": [380, 206, 96, 49], "600 K": [397, 340, 184, 92], "900 K": [21, 256, 256, 127]}}, "conductivity_over_relaxation_time_1e18_per_ohm_m_s": {"300 K": [0.077, 0.71, 5.4, 32], "600 K": [0.073, 0.55, 4.7, 29], "900 K": [0.49, 0.62, 3.8, 25]}, "conductivity_over_relaxation_time_by_axis_1e18_per_ohm_m_s": {"a": {"300 K": [0.054, 0.51, 4.2, 29], "600 K": [0.058, 0.43, 3.8, 27], "900 K": [0.46, 0.54, 3.2, 24]}, "b": {"300 K": [0.11, 0.98, 6.7, 32], "600 K": [0.092, 0.7, 5.6, 30], "900 K": [0.56, 0.73, 4.3, 26]}, "c": {"300 K": [0.069, 0.65, 5.2, 34], "600 K": [0.068, 0.53, 4.6, 31], "900 K": [0.44, 0.6, 3.8, 26]}}, "undoped_seebeck_coefficient_microvolt_per_K": {"300 K": 14, "600 K": -51, "900 K": -73}, "undoped_seebeck_coefficient_with_scattering_by_density_of_states_microvolt_per_K": {"300 K": 785, "600 K": 361, "900 K": 200}, "undoped_seebeck_coefficient_by_axis_microvolt_per_K": {"a": {"300 K": -130, "600 K": -140, "900 K": -135}, "b": {"300 K": null, "600 K": -34, "900 K": -63}, "c": {"300 K": 103, "600 K": 15, "900 K": -18}}, "undoped_conductivity_over_relaxation_time_1e18_per_ohm_m_s": {"300 K": 8.6e-05, "600 K": 0.046, "900 K": 0.49}, "undoped_conductivity_over_relaxation_time_by_axis_1e18_per_ohm_m_s": {"a": {"300 K": 6.9e-05, "600 K": 0.04, "900 K": 0.46}, "b": {"300 K": 0.00012, "600 K": 0.057, "900 K": 0.56}, "c": {"300 K": 7.3e-05, "600 K": 0.04, "900 K": 0.43}}, "undoped_carriers_of_each_sign_per_cm3": {"300 K": 620000000000000.0, "600 K": 4.1e+17, "900 K": 5.6e+18}, "fermi_level_below_the_valence_band_top_eV": {"300 K": [-0.04, 0.03, 0.14, 0.35], "600 K": [-0.16, -0.04, 0.11, 0.32], "900 K": [-0.19, -0.13, 0.04, 0.28]}, "conductivity_mass_in_electron_masses": {"300 K": [0.37, 0.39, 0.52, 0.89], "600 K": [0.5, 0.51, 0.6, 0.96], "900 K": [0.68, 0.69, 0.76, 1.1]}, "seebeck_mass_in_electron_masses": {"300 K": [0.4, 0.45, 0.7, 1.6], "600 K": [0.64, 0.66, 0.85, 1.6], "900 K": [0.96, 0.97, 1.1, 1.7]}, "highest_power_factor_over_relaxation_time_1e10_W_per_m_K2_s": {"300 K": 7.4, "600 K": 25, "900 K": 43}, "doping_at_that_power_factor_per_cm3": {"300 K": 1e+21, "600 K": 1e+21, "900 K": 1e+21}, "seebeck_coefficient_at_that_power_factor_microvolt_per_K": {"300 K": 48, "600 K": 93, "900 K": 130}, "with_a_coefficient_of_at_least_100_microvolt_per_K": {"highest_power_factor_over_relaxation_time_1e10_W_per_m_K2_s": {"300 K": 4.3, "600 K": 24}, "doping_at_that_power_factor_per_cm3": {"300 K": 8e+19, "600 K": 7e+20}, "seebeck_coefficient_at_that_power_factor_microvolt_per_K": {"300 K": 100, "600 K": 101}}, "gap_of_these_bands_eV": 0.52}, "ground_state": {"method": "r²SCAN", "program": "dft", "energy_above_hull_meV_per_atom": 66, "magnetic_order": "none"}, "notes_on_the_results": {"notes": ["The undoped crystal's own electrons and holes change the coefficient by 10 μV/K or more up to 10¹⁸ per cm³ at 600 K and up to 10¹⁹ at 900 K, and the second set's often at heavier doping and lower temperature too. Those values, of which some even have their sign reversed, hang on the gap, and on giving electrons and holes the same relaxation time. r²SCAN usually makes a gap too narrow. HSE06 gives these bands a gap of 1.00 eV.", "The bands have a gap of 0.52 eV, against a gap of 0.54 eV without spin–orbit coupling.", "Within 0.3 eV of their top, the valence bands have maxima at Γ (one valley), at Γ (one valley, 0.06 eV lower) and at Γ (one valley, 0.15 eV lower).", "The sums count the calculated bands' states within 1.2 eV of the band edges, with BoltzTraP2's limit on the Fermi function's argument (fd._FD_XMAX) set to 60. For the second set, our script finds the mean squared velocity at each energy in bins of 0.005 meV, on up to eight randomly shifted k-meshes.", "BoltzTraP2 interpolated the bands from 817 k-points that symmetry leaves distinct, and misses further points near the edges by about 1 meV. The crystal's lattice planes lie up to 9.2 Å apart, so each k-point near a band edge was put on a line of 12 across the zone, at right angles to those planes. As a check, the sums were repeated with lines of half as many, and with a Fourier series that is smoother from one line to the next, each time with other random shifts. That changes the given tables of Seebeck coefficients and conductivities by 5% or less, with a coefficient's size taken as at least 86 μV/K and at most 500. Any that it changes by over 5%, or doesn't give, is null, as is an axis's coefficient wherever its conductivity is. So is any mass or power factor that rests on one, or itself changes by over 10%, or whose best doping isn't settled.", "The undoped values hang on the gap, and the coefficient above all on the assumption that electrons and holes have the same relaxation time. At 600 and 900 K the two sets disagree even in its sign, so the bands alone don't settle it. At 300 K they hold only for a perfect crystal, since a real one's defects can outnumber so few carriers.", "The highest power factor is sought among the dopings of 10¹⁷ to 10²¹ per cm³ that give the coefficient the carriers' own sign, and leave the Fermi level within 0.5 eV of the gap. At 300, 600 and 900 K it is still rising at one of those limits. At 300 and 600 K its coefficient is under 100 μV/K in size, so the carriers' own conduction of heat would leave a poor thermoelectric.", "The remaining notes are on the crystal's structure and ground state.", "At its size, the gap in r²SCAN is typically 20 to 40% too narrow, by our tests, and can be under half the real one."]}, "run_times": {"this_property": ["r²SCAN+SOC single point with band energies, 4 runs (20 atoms, 72 k-points): from 13 s (bands at 15 k-points) to 3.5 min (bands at 181 k-points) on 16 vCPUs, summing to 7.6 min.", "r²SCAN+SOC single point with band energies, 3 runs (20 atoms, 72 k-points): from 3.3 min (bands at 179 k-points) to 5.2 min (bands at 178 k-points) on 16 vCPUs (Intel Xeon), summing to 13 min.", "BoltzTraP2, band interpolation and Boltzmann transport, 3 runs (20 atoms, 21 bands): from 12 s to 40 s (both of those: 817 irreducible k-points) on 4 vCPUs (AMD EPYC), summing to 72 s.", "BoltzTraP2, band interpolation and search for valleys (20 atoms, 21 bands, 288 irreducible k-points): 9 s on 4 vCPUs (Intel Xeon).", "Together these used 5.6 vCPU-hours."]}}